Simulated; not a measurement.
{"formula": "SrGaSb", "space_group": "Pnma", "property": "relaxed structure and formation energy", "method": {"name": "r²SCAN+rVV10", "program": "dft"}, "notes": ["A learned potential took the relaxation's first steps, and DFT finished it. No distortion of lower symmetry was looked for, except any that an order of spins or orbitals brings, so the crystal may be unstable against one.", "The values with spin–orbit coupling rest on a further run, with no atom moved. All the others leave it out.", "The hull is built from a list of measured and predicted phases of these elements, in the same method. Most of those were relaxed by a learned potential and then loosely by DFT, which in a few left the potential's cell as it was.", "The states at the Fermi level are averaged over about 0.1 eV.", "Our list of phases has no other structure of this formula, so none was compared."], "values": {"formation_energy_eV_per_atom": -0.793, "energy_above_hull_meV_per_atom": 55, "cohesive_energy_eV_per_atom": 3.38, "band_gap_eV": 0.0, "states_at_fermi_level_per_eV_per_atom": 0.06, "unenhanced_sommerfeld_coefficient_mJ_per_K2_per_mol_of_atoms": 0.13, "density_g_per_cm3": 5.12, "volume_Å3_per_atom": 30.16, "magnetic_order": "none", "formation_energy_with_spin_orbit_eV_per_atom": -0.794, "band_gap_with_spin_orbit_eV": 0.0, "states_at_fermi_level_with_spin_orbit_per_eV_per_atom": 0.06, "dimensions_of_bonding": 3, "is_polar": false, "nearest_neighbours_Å": {"Ga–Ga": 2.67, "Ga–Sb": 2.79, "Sr–Sb": 3.27}, "neighbours": {"Sr": "5 Sb (1 at 3.27, 2 at 3.29 and 2 at 3.34 Å) and 4 Ga (2 at 3.53, 1 at 3.69 and 1 at 3.79 Å)", "Ga": "2 Ga at 2.67 Å, 2 Sb at 2.79 and 2.85 Å and 4 Sr (2 at 3.53, 1 at 3.69 and 1 at 3.79 Å)", "Sb": "2 Ga at 2.79 and 2.85 Å (143° apart) and 5 Sr (1 at 3.27, 2 at 3.29 and 2 at 3.34 Å)"}, "lowest_mixture_of_other_formulas": [{"formula": "Sr3GaSb3", "space_group": "P2_1/c", "share_of_atoms": 0.583, "formation_energy_eV_per_atom": -1.065, "structure_is_from": "the Materials Project"}, {"formula": "SrGa4", "space_group": "I4/mmm", "share_of_atoms": 0.208, "formation_energy_eV_per_atom": -0.492, "structure_is_from": "the Materials Project"}, {"formula": "SrGa2Sb2", "space_group": "P2/m", "share_of_atoms": 0.208, "formation_energy_eV_per_atom": -0.594, "structure_is_by_analogy": true}], "energy_above_that_mixture_meV_per_atom": 55}, "structure": {"cell": {"a": 8.164, "b": 4.831, "c": 9.177}, "sites": [["Sr", "4c", 0.1118, 0.25, 0.1738], ["Ga", "4c", 0.4934, 0.25, 0.9386], ["Sb", "4c", 0.1699, 0.25, 0.8211]], "relaxed_in": "r²SCAN+rVV10", "before_relaxation": {"source": "a calculated one from the Alexandria database", "space_group": "Pnma", "cell": {"a": 8.243, "b": 4.902, "c": 9.343}, "sites": [["Sr", "4c", 0.1126, 0.25, 0.172], ["Ga", "4c", 0.4943, 0.25, 0.9386], ["Sb", "4c", 0.1697, 0.25, 0.8208]]}}, "notes_on_the_results": {"notes": ["The formation energy is relative to fcc Sr (ferromagnetic in r²SCAN+rVV10, unlike the real metal; the moments lower that metal by about 8 meV per Sr atom), α-Ga and rhombohedral Sb.", "No moments survive from a start with parallel spins.", "It has no gap, as the valence and conduction bands overlap, by at least 0.23 eV.", "With spin–orbit coupling it has no gap, as the valence and conduction bands overlap by at least 0.19 eV. Without it there is none, as they overlap by at least 0.23 eV. The two overlaps come from different k-points, so a change in them needn't all be the coupling's."], "on_the_method": {"known_error": "On compounds with a large volume per atom in our tests, it missed measured formation enthalpies by 0.06 eV per atom and volumes by 1.7% on average. Its competing phases and elements may have used any of our builds. Put on one zero, their energies agreed within 0.13 meV per atom in nine of ten, but about one magnetic run in fifty ended in another state."}}, "run_times": {"relaxation_and_ground_state": ["The learned potential PET-MAD, first guess at the structure, which DFT may not use (12 atoms): 10 s on 4 vCPUs (Intel Xeon).", "r²SCAN+rVV10 single point, 4 runs (12 atoms): from 5 s (45 k-points, light settings) to 27 s (45 k-points, spin-polarised) on 4 vCPUs, summing to 50 s.", "r²SCAN+rVV10 single point (12 atoms, 240 k-points): 10 s on 16 vCPUs (AMD EPYC).", "r²SCAN+rVV10 relaxation (12 atoms, 54 k-points, 5 steps): 7 s on 16 vCPUs (AMD EPYC).", "r²SCAN+rVV10 single point with band energies, 4 runs (12 atoms, 144 k-points): from 6 s (bands at 10 k-points) to 14 s (bands at 391 k-points) on 16 vCPUs (AMD EPYC), summing to 40 s.", "r²SCAN+rVV10 single point with density of states (12 atoms, 54 k-points, 432-point k-mesh for the density of states): 15 s on 16 vCPUs (AMD EPYC).", "r²SCAN+rVV10+SOC single point with density of states (12 atoms, 54 k-points, 432-point k-mesh for the density of states): 2.1 min on 16 vCPUs (AMD EPYC).", "r²SCAN+rVV10+SOC single point with band energies (12 atoms, 54 k-points, bands at 13 k-points): 14 s on 16 vCPUs (AMD EPYC).", "Together these used 61 vCPU-minutes."]}}